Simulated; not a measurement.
{"formula": "ZnMnIn2Br6", "space_group": "P1", "property": "magnetic ordering temperature, exchange couplings and magnons", "method": {"name": "r²SCAN+U+rVV10 (U = 1.7 eV on Mn) fit to collinear orders' energies, with a classical Monte Carlo", "program": "The DFT code and UppASD 6.0.2", "known_error": "On oxides and fluorides with a U it was mostly too low, and came within a quarter of the measured ordering temperature for 7 of 9 in our first test but only 1 of 11 in a second, where it gave 0.1 to 2 times the measured one, and it was far too high for a ferromagnetic iodide."}, "notes": ["The couplings are from the energies of collinear orders, with the relaxed crystal held. 18 runs were made, in cells of up to 40 atoms. The k-meshes have 12 to 18 points.", "The Curie–Weiss temperature is much rougher than an ordering temperature, and can have the wrong sign where couplings compete.", "A coupling's neighbours are the number of such pairs that an atom of its first site has, on average.", "With the same couplings, quantum spins S would have mean-field and Curie–Weiss temperatures (S + 1)/S times as large as these classical ones.", "With a U the couplings and magnons may still be too strong. Classical spins order too low, which can hide that in the temperature.", "The remaining notes are on the crystal's structure and ground state.", "In our tests on five chlorides and bromides, the gap in r²SCAN with a U was up to 1.5 eV too narrow.", "r²SCAN+U+rVV10 can choose the wrong magnetic order, or give one to a crystal that really has none."], "caution": "Some of these results are doubtful; see the notes after them.", "structure": {"cell": {"a": 6.792, "b": 7.786, "c": 7.793, "alpha": 59.75, "beta": 71.36, "gamma": 70.31}, "sites": [["Zn", "1a", 0, 0, 0], ["Mn", "1a", 0.5059, 0.6986, 0.2939], ["In", "1a", 0.3847, 0.3251, 0.1275], ["In", "1a", 0.8899, 0.8287, 0.6341], ["Br", "1a", 0.3536, 0.3951, 0.4799], ["Br", "1a", 0.3721, 0.9002, 0.49], ["Br", "1a", 0.3878, 0.9064, 0.9522], ["Br", "1a", 0.8504, 0.1855, 0.7059], ["Br", "1a", 0.8749, 0.1803, 0.2016], ["Br", "1a", 0.9068, 0.6636, 0.1851]], "relaxed_in": "r²SCAN+U+rVV10 (U = 1.7 eV on Mn)", "starting_structure": "a calculated one from the Alexandria database"}, "values": {"neel_temperature_K": null, "mean_field_temperature_K": 1.9, "curie_weiss_temperature_K": -2.8, "model_keeps_the_order": true, "magnon_bandwidth_meV": 0.26, "fastest_magnon_speed_km_per_s": 0.23, "mean_spins_with_what_they_induce_μB": {"Mn": 5.0}, "chief_couplings": [{"pair": "Mn–Mn", "distance_Å": 6.79, "neighbours": 2, "spins": "opposed", "J_meV": -0.05}, {"pair": "Mn–Mn", "distance_Å": 7.76, "neighbours": 2, "spins": "parallel", "J_meV": -0.06}, {"pair": "Mn–Mn", "distance_Å": 7.79, "neighbours": 2, "spins": "opposed", "J_meV": -0.15}, {"pair": "Mn–Mn", "distance_Å": 7.79, "neighbours": 2, "spins": "opposed", "J_meV": -0.11}, {"pair": "Mn–Mn", "distance_Å": 8.43, "neighbours": 2, "spins": "parallel", "J_meV": 0.01}]}, "ground_state": {"method": "r²SCAN+U+rVV10", "program": "dft", "energy_above_hull_meV_per_atom": 61, "magnetic_order": "antiferromagnetic"}, "notes_on_the_results": {"notes": ["They are fitted to E = −Σ J e·e over pairs of unit vectors, so a positive J favours parallel spins. There are 6 couplings, out to 8.5 Å, which take in those of longer bonds. Of the couplings, 1 is too small to tell from none, and taken as none. The fit misses the energies by 0.01 meV per spin, where those energies span 0.62 meV per spin.", "All of one atom's couplings add up to: Mn +0.50 meV. In such a sum each counts as positive where it favours this order. In the model, parallel spins lie 0.61 meV per spin above this order, with the structure held.", "In the model this order is stable against every small turn, so no spiral, canting or other order lies lower.", "In a classical Monte Carlo (UppASD) it orders at 1.3 K, against 1.9 K in mean field. In one direction the order has next to no stiffness, so the Monte Carlo's figure depends much on the shape of the sample that was simulated, and isn't given as a value.", "The magnons are from linear spin-wave theory without anisotropy. The long waves' speed in the slowest direction couldn't be settled.", "The remaining notes are on the crystal's structure and ground state.", "The crystal's relaxation moved far from the starting structure."]}, "run_times": {"this_property": ["r²SCAN+U+rVV10 single point, 18 runs (spin-polarised): from 7 s (20 atoms, 18 k-points) to 52 s (40 atoms, 12 k-points) on 16 vCPUs, summing to 6.2 min.", "UppASD, classical Heisenberg Monte Carlo temperature scan with the model's ground state and spin waves (2 spins and 10 couplings per cell, supercells of some thousands of spins): 18 s on 16 vCPUs (AMD EPYC).", "Together these used 1.7 vCPU-hours."]}}